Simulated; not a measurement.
{"formula": "MoCrIr2", "space_group": "P4/mmm", "property": "magnetic ground state among collinear orders", "method": {"name": "r²SCAN", "program": "dft", "known_error": "On metals of V to Ni other than oxides and halides in our tests, it told rightly whether a magnet has a net moment or is an antiferromagnet in 82 of 96, made strong magnets' net moments 14% too large on average, and gave moments to 13 of 22 that have no magnetic order. Its competing phases and elements may have used any of our builds. Put on one zero, their energies agreed within 0.13 meV per atom in nine of ten, but about one magnetic run in fifty ended in another state."}, "notes": ["The moments are spins alone, and a site's is that within a sphere whose radius is about 0.4 of its atom's shortest bond.", "The values with spin–orbit coupling rest on a further run, with no atom moved and the spins started along c. All the others leave it out.", "r²SCAN puts the magnetic metals Cr, Fe and Co too low in energy beside many of their compounds, so one that has been made can seem unstable, most of all where that element is among its competing phases.", "Plain r²SCAN's moments in the antiferromagnetic metals that we tested were about right where the measured ones are large, but 1 to 2 μB too high where those are about 2 μB or less. Plain r²SCAN also gives moments, small or large, to many metals that have no magnetic order."], "caution": "Some of these results are doubtful; see the notes after them.", "structure": {"cell": {"a": 2.748, "c": 7.539}, "sites": [["Mo", "1a", 0, 0, 0], ["Cr", "1b", 0, 0, 0.5], ["Ir", "2h", 0.5, 0.5, 0.2538]], "relaxed_in": "r²SCAN", "starting_structure": "a calculated one from the Alexandria database"}, "values": {"magnetic_order": "antiferromagnetic", "kind_of_order_is_decided_in_this_method": true, "net_moment_μB_per_formula_unit": 0.0, "site_moments_μB": {"Mo": [0.15, -0.15], "Cr": [2.64, -2.64]}, "with_spin_orbit": {"sizes_of_spin_moments_μB": {"Mo": 0.16, "Cr": 2.65}}, "without_it_on_the_same_k_points": {"sizes_of_spin_moments_μB": {"Mo": 0.16, "Cr": 2.65}}, "list_of_orders": [{"order": "the ground state's order (spins opposed in all of the Cr–Cr pairs at 2.75 Å, none at 3.89 Å and none at 7.51 Å)", "energy_meV_per_magnetic_atom": -253}, {"order": "spins opposed in all of the Cr–Cr pairs at 2.75 Å, none at 3.89 Å and all at 7.51 Å", "energy_meV_per_magnetic_atom": -235}, {"order": "spins opposed in 3/4 of the Cr–Cr pairs at 2.75 Å, half at 3.89 Å and none at 7.51 Å", "energy_meV_per_magnetic_atom": -132}, {"order": "spins opposed in half of the Cr–Cr pairs at 2.75 Å, half at 3.89 Å and all at 7.51 Å", "energy_meV_per_magnetic_atom": -115}, {"order": "parallel spins", "energy_meV_per_magnetic_atom": 0}]}, "ground_state": {"method": "r²SCAN", "program": "dft", "energy_above_hull_meV_per_atom": 28}, "notes_on_the_results": {"notes": ["By their coarse meshes of k-points, the list's energies can be several meV off.", "Spins are opposed in all of the Cr–Cr pairs at 2.75 Å and in none at 3.89 Å. The spins form alternating (110) layers, 1.9 Å apart.", "This is the lowest state found from ten collinear starts. The list's distances and energies, per Cr, are from rougher runs with fewer k-points, on the structure relaxed from parallel spins. With the two compared states relaxed and with the full k-points, this state lies 254 meV per Cr below parallel spins. The list leaves out further states, from −102 up."]}}